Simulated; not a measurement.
{"formula": "(NH4)2Cd3(SO4)3(OH)2·2H2O", "space_group": "Cmc2_1", "property": "band gap", "method": {"name": "HSE06, without phonons or spin–orbit coupling, but for the values that name the coupling", "program": "dft", "known_error": "In our tests on crystals other than halides to which it gave 4 to 6 eV, HSE06 missed 14 measured band gaps by 0.4 eV on average, nearly always too narrow, and 28 edges of absorption by as much, either way."}, "notes": ["HSE06's band edges were sought on its k-mesh, at points where the ground state's bands lie at or near their edges, and where its own levels pointed to a narrower gap. So a place that symmetry doesn't fix is usually taken from those bands, and is only rough.", "Coordinates of k are in the reciprocal axes of the conventional cell."], "structure": {"cell": {"a": 18.59, "b": 7.877, "c": 9.93}, "sites": [["N", "8b", 0.1881, 0.0467, -0.0126], ["H", "4a", 0, 0.1799, 0.5259], ["H", "4a", 0, 0.4757, 0.7751], ["H", "8b", 0.0963, 0.1706, 0.7219], ["H", "8b", 0.1737, 0.0308, 0.5666], ["H", "8b", 0.1759, 0.2453, 0.7215], ["H", "8b", 0.176, 0.1707, 0.0091], ["H", "8b", 0.1602, 0.0053, 0.9042], ["H", "8b", 0.242, -0.0355, 0.4662], ["Cd", "4a", 0, 0.1882, 0.2631], ["Cd", "8b", 0.0901, 0.4521, 0.5566], ["S", "4a", 0, 0.1971, 0.9287], ["S", "8b", 0.1796, 0.2903, 0.2727], ["O", "4a", 0, 0.0762, 0.0431], ["O", "4a", 0, 0.1011, 0.7985], ["O", "4a", 0, 0.2858, 0.4758], ["O", "4a", 0, 0.4576, 0.1934], ["O", "8b", 0.0653, 0.3042, 0.9307], ["O", "8b", 0.1234, 0.1545, 0.2737], ["O", "8b", 0.1342, 0.2133, 0.6635], ["O", "8b", 0.1648, 0.4161, 0.3799], ["O", "8b", 0.1796, 0.3759, 0.1391], ["O", "8b", 0.2496, 0.2096, 0.2968]], "relaxed_in": "r²SCAN+rVV10", "starting_structure": "a measured one from the Crystallography Open Database"}, "values": {"band_gap_eV": 5.42, "gap_type": "indirect", "valence_top_at": "near k = (1, 0, 0.42)", "conduction_bottom_at": "Γ", "least_direct_gap_eV": 5.45, "least_direct_gap_at": "Γ", "band_gap_with_spin_orbit_eV": 5.42}, "ground_state": {"method": "r²SCAN+rVV10", "program": "dft", "energy_above_hull_meV_per_atom": 0, "band_gap_eV": 4.16, "magnetic_order": "none"}, "notes_on_the_results": {"notes": ["Spin–orbit coupling doesn't change the gap in r²SCAN on this structure, and so is taken not to change HSE06's."]}, "run_times": {"this_property": ["HSE06 single point with band energies (76 atoms, 6 k-points, bands at 6 k-points): 45 s on 16 vCPUs (AMD EPYC).", "r²SCAN single point, 2 runs (76 atoms): 19 s (3×3×3 k-mesh) and 33 s (48 k-points) on 16 vCPUs.", "r²SCAN single point with band energies, 3 runs (76 atoms, 3×3×3 k-mesh): from 15 s (bands at 8 k-points) to 36 s (bands at 34 k-points) on 16 vCPUs (AMD EPYC), summing to 70 s.", "r²SCAN+SOC single point with band energies (76 atoms, 3×3×3 k-mesh, with a search for the band edges over many further k-points): 3.4 min on 16 vCPUs (AMD EPYC).", "Together these used 99 vCPU-minutes.", "Of these, the runs added for a study of the band edges with spin–orbit coupling (methods run: r²SCAN, r²SCAN+SOC) used 87 vCPU-minutes.", "A calculation may also rest on runs that weren't added for it."]}}